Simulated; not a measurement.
{"formula": "Mg2Ni3Si5", "space_group": "Cmc2_1", "property": "Bader charges", "method": {"name": "r²SCAN, with Bader's analysis of the density", "program": "our DFT code", "known_error": "In our tests on over 100 crystals, our DFT code's and VASP's mean charges of an element differed by 0.01 e in the median, and by about 0.3 e at most, in perchlorates, where our DFT code's match a calculation with all the electrons."}, "notes": ["Sites are numbered by element in the order of the structure's list, and are given only where an element's atoms differ by 0.05 e or more.", "A Bader charge is not an oxidation state: in a salt it's usually smaller, and in an alloy it also counts how the atoms share the space.", "Our own script averages the atoms' charges, and gives any maximum of the density on a bond between two like atoms of a non-metal or metalloid to those atoms.", "Electrons between the atoms, as in an electride, count as an atom's unless the density has a maximum there."], "structure": {"cell": {"a": 3.775, "b": 22.313, "c": 6.402}, "sites": [["Mg", "4a", 0, 0.024, 0], ["Mg", "4a", 0, 0.3255, 0.0528], ["Ni", "4a", 0, 0.111, 0.7544], ["Ni", "4a", 0, 0.274, 0.5664], ["Ni", "4a", 0, 0.4478, 0.7822], ["Si", "4a", 0, 0.0985, 0.3908], ["Si", "4a", 0, 0.2071, 0.863], ["Si", "4a", 0, 0.2107, 0.2684], ["Si", "4a", 0, 0.3802, 0.487], ["Si", "4a", 0, 0.4484, 0.1586]], "relaxed_in": "r²SCAN", "starting_structure": "a calculated one from the Alexandria database"}, "values": {"mean_charges_e": {"Mg": 1.65, "Ni": -1.03, "Si": -0.04}, "charges_of_unlike_sites_e": {"Ni1": -1.15, "Ni2": -0.95, "Ni3": -0.99, "Si1": -0.08, "Si2": 0.2, "Si3": -0.14, "Si4": 0.13, "Si5": -0.31}, "mean_basin_volumes_Å3": {"Mg": 5.3, "Ni": 15.2, "Si": 15.7}}, "ground_state": {"method": "r²SCAN", "program": "our DFT code", "energy_above_hull_meV_per_atom": 85, "magnetic_order": "none"}, "run_times": {"this_property": ["Our DFT code, r²SCAN single point with Bader charges (20 atoms, 360 k-points): 44 s on 16 vCPUs (Intel Xeon)."]}}